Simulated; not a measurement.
{"film": "organosilicate glass (SiCOH) with one methyl group to three Si", "guest": "Ni", "method": "Plane-wave PAW DFT in our DFT code, at Γ, in fixed periodic cells with one added atom of the guest. Many starts were proposed by a learned potential, and r²SCAN found every structure here, with a cutoff of 330 eV, coarse grids and a held total spin. Energies are single points at those structures, with a free spin and the program's search for lower electronic states, in r²SCAN, r²SCAN+rVV10 and PBEsol at 570 eV, and in HSE06 and DD-PBE0 at 510 eV. (The cutoffs are smooth, and the program's warnings quote their upper ends, 10% higher.) Another method may prefer another site, spin or path than r²SCAN's. DD-PBE0 is PBE0 with 1/ε∞ of exact exchange, here 0.48. A full shell with a wide gap was tested for a magnetic state only in r²SCAN. There is no spin–orbit coupling, and no thermal or zero-point term. A cell's highest filled and lowest empty Kohn–Sham levels are given where they lie at the guest, shifted for its images, which can put them outside the gap.", "cells": "The film is modelled by 5 periodic cells, with no surface, which were chosen from 12 for a low energy and a wide gap. Each was built from chosen groups, with no dangling bond, by Wooten, Winer and Weaire's bond switching on our own rough springs, at a chosen 1.72 g/cm³, so its chemistry is assumed, and a deposited film has more defects. The learned potential PET-MAD-S 1.6 then relaxed each, with or without a brief anneal, and kept whichever of 60 or more local disturbances lowered it, and r²SCAN+rVV10 relaxed it to zero stress. This record uses 3 of them.", "check_against_measurements": "We found no measured energy of solution or charge level to check these against. Ten ions' bonds in silica, two silicate glasses and As₂Se₃ were a mean of 3.7% from those in X-ray absorption, and mostly too long, which missed our mark of 3%. The measured ions have compensating charges nearby, which these lack, and six are in a glass of another composition.", "known_errors": "Cells scatter by a median 0.14 eV, and in 10 trials another seed's first search moved the stablest energy by a mean of 0.15 eV (each about 6% of a typical one), and at worst by 0.65 eV. In cells four times as large, 9 energies at charge +1 moved by a mean of 0.02 eV (about 1%), 16 at +2 by 0.10 eV (2%), and 10 at higher charges by 0.25 eV (5%), and at worst by 0.53 eV. About a tenth of charged sites have a potential that is centred away from the guest, and can be further off. VASP's r²SCAN, at the same structures, differed from 21 energies of solution by a mean of 0.04 eV (1.5%). A search twice as hard found a site over 0.1 eV lower for 16 of 81 charges, and ended that much higher for 3. Real films have rarer and deeper sites, and other defects, than a few small cells do, and their density may differ.", "film_alone": {"atoms_in_a_cell": {"Si": 30, "C": 10, "O": 55, "H": 30}, "density_g_per_cm3": 1.79, "r²SCAN_permittivity_at_Γ_as_a_median_of_three_cells": {"static": 3.27, "optical": 2.07}, "gap_at_Γ_eV": {"r²SCAN": 6.36, "r²SCAN+rVV10": 6.22, "PBEsol": 5.68, "HSE06": 7.25, "DD-PBE0": 10.12}}, "definitions": "An energy of solution is that of moving one atom from its own crystal (ferromagnetic fcc Ni, relaxed in each semilocal method on a dense mesh), or from the vacuum, to the lowest site found in a cell. Any electrons go to or from the middle of that method's gap. A real contact sets another Fermi level, and each eV higher adds the charge × 1 eV, so a negative energy needn't mean that the metal dissolves. A charge is the whole cell's, and needn't be the guest's oxidation state. Its images are corrected by Kumagai and Oba's scheme. Charges from −1 to +2 were tried. A learned potential relaxed over 100 starts in a cell, in its voids and its bonds, and at each charge r²SCAN relaxed the lowest few and some others. The guest replaces no atom, so a slow reaction with the film could end lower. A charge has values only if r²SCAN leaves no loose electron, hole or spin in the film in at least half of the cells, though the film's own bonds may take up or give a pair of electrons. A level under 0 or over the gap lies in a band. Two of the film's atoms count as bonded up to 0.33 Å over their covalent radii's sum, unless both are Si, Ge, B or P and they share two or more N, O or C neighbours. A bond is listed as broken or made only if their distance also changes by over 0.5 Å, and a metal's contacts with metals, Si or Ge aren't listed.", "stablest_charge_at_mid-gap": {"r²SCAN": "+1", "r²SCAN+rVV10": "+1", "PBEsol": "0", "HSE06": "+1", "DD-PBE0": "+1"}, "references'_moments_μB": {"the_free_atom": 2.0, "an_atom_of_its_crystal": {"r²SCAN": 0.7, "r²SCAN+rVV10": 0.7, "PBEsol": 0.6}}, "mean_charge_levels_over_the_valence_edge_eV": {"r²SCAN": {"+2/+1": 1.21, "+1/0": 3.44, "0/−1": 5.14}, "r²SCAN+rVV10": {"+2/+1": 1.25, "+1/0": 3.46, "0/−1": 5.15}, "PBEsol": {"+2/+1": 0.47, "+1/0": 2.54, "0/−1": 5.18}, "HSE06": {"+2/+1": 1.8, "+1/0": 4.77, "0/−1": 5.51}, "DD-PBE0": {"+2/+1": 4.02, "+1/−1": 7.15}}, "methods_agree_on": {"the_stablest_charge": false, "the_sign_from_its_crystal": true, "the_sign_from_the_free_atom": true}, "by_charge": {"−1": {"mean_from_its_crystal_eV": {"r²SCAN": 4.9, "r²SCAN+rVV10": 5.0, "PBEsol": 5.24}, "mean_from_the_free_atom_eV": {"r²SCAN": 0.31, "r²SCAN+rVV10": 0.15, "PBEsol": -0.22, "HSE06": 1.17, "DD-PBE0": 2.37}, "r²SCAN_lowest_sites": {"cell 1": {"charge_correction_in_that_eV": 0.47, "film's_bonds_changed": {"broken": {"Si–O": 1}}, "neighbours_Å": "O 1.85, Si 2.19", "guest's_Bader_charge_e": 0.15, "cell's_moment_μB": 1.0, "guest's_Hirshfeld_moment_μB": 0.97, "highest_filled_level": {"over_the_film's_valence_edge_eV": 5.26, "share_on_the_guest": 0.89}, "lowest_empty_level": {"over_the_film's_valence_edge_eV": 6.67, "share_on_the_guest": 0.86}}, "cell 2": {"from_its_crystal_eV": 4.99, "charge_correction_in_that_eV": 0.49, "film's_bonds_changed": {"broken": {"Si–C": 1}}, "neighbours_Å": "C 1.96, Si 2.23", "guest's_Bader_charge_e": 0.17, "cell's_moment_μB": 1.0, "guest's_Hirshfeld_moment_μB": 1.05, "highest_filled_level": {"over_the_film's_valence_edge_eV": 5.25, "share_on_the_guest": 0.83}, "lowest_empty_level": {"over_the_film's_valence_edge_eV": 6.45, "share_on_the_guest": 0.95}}, "cell 3": {"charge_correction_in_that_eV": 0.47, "film's_bonds_changed": {"broken": {"Si–O": 1}}, "neighbours_Å": "O 1.83, Si 2.16, O 2.31", "guest's_Bader_charge_e": 0.22, "cell's_moment_μB": 1.0, "guest's_Hirshfeld_moment_μB": 0.85, "highest_filled_level": {"over_the_film's_valence_edge_eV": 4.95, "share_on_the_guest": 0.88}, "lowest_empty_level": {"over_the_film's_valence_edge_eV": 6.92, "share_on_the_guest": 0.74}}}}, "0": {"mean_from_its_crystal_eV": {"r²SCAN": 2.94, "r²SCAN+rVV10": 2.97, "PBEsol": 2.89}, "mean_from_the_free_atom_eV": {"r²SCAN": -1.65, "r²SCAN+rVV10": -1.88, "PBEsol": -2.56, "HSE06": -0.71, "DD-PBE0": 0.63}, "r²SCAN_lowest_sites": {"cell 1": {"film's_bonds_changed": {"broken": {"Si–C": 1}}, "guest's_Bader_charge_e": -0.0, "cell's_moment_μB": 0, "highest_filled_level": {"over_the_film's_valence_edge_eV": 3.0, "share_on_the_guest": 0.9}, "lowest_empty_level": {"over_the_film's_valence_edge_eV": 5.74, "share_on_the_guest": 0.38}, "atoms_within_3.6_Å_of_the_guest_xyz": "H -0.66 -1.36 0.72; C 0.95 1.56 -0.34; Si 0.15 0.64 2.05; C -0.70 -2.06 -0.18; H 1.37 1.24 -1.31; H 0.26 2.39 -0.49; O -0.94 -0.16 -2.27; H 0.29 -2.49 -0.36; H 1.77 1.89 0.30; Si -1.58 -1.59 -1.74; O -1.18 0.07 2.84; H -1.31 -2.84 0.29; O 1.40 -0.01 2.90; O 0.20 2.25 2.39; Si -1.68 1.14 -2.94"}, "cell 2": {"from_its_crystal_eV": 3.02, "film's_bonds_changed": {"broken": {"Si–C": 1}}, "neighbours_Å": "C 1.84, O 1.99, Si 2.12", "guest's_Bader_charge_e": -0.07, "cell's_moment_μB": 0, "highest_filled_level": {"over_the_film's_valence_edge_eV": 3.31, "share_on_the_guest": 0.91}, "lowest_empty_level": {"over_the_film's_valence_edge_eV": 5.71, "share_on_the_guest": 0.45}}}}, "+2": {"mean_from_its_crystal_eV": {"r²SCAN": 4.65, "r²SCAN+rVV10": 4.48, "PBEsol": 5.58}, "mean_from_the_free_atom_eV": {"r²SCAN": 0.06, "r²SCAN+rVV10": -0.37, "PBEsol": 0.12, "HSE06": -0.03, "DD-PBE0": -0.76}, "r²SCAN_lowest_sites": {"cell 1": {"charge_correction_in_that_eV": 1.88, "film's_bonds_changed": "none", "guest's_Bader_charge_e": 1.36, "cell's_moment_μB": 2.0, "guest's_Hirshfeld_moment_μB": 1.73, "lowest_empty_level": {"over_the_film's_valence_edge_eV": 0.05, "share_on_the_guest": 0.85}}, "cell 2": {"from_its_crystal_eV": 4.3, "charge_correction_in_that_eV": 1.85, "film's_bonds_changed": "none", "neighbours_Å": "O 2.04, O 2.05, O 2.10, O 2.11, O 2.16", "guest's_Bader_charge_e": 1.36, "cell's_moment_μB": 2.0, "guest's_Hirshfeld_moment_μB": 1.72, "lowest_empty_level": {"over_the_film's_valence_edge_eV": 0.35, "share_on_the_guest": 0.86}, "atoms_within_3.6_Å_of_the_guest_xyz": "O 1.17 -1.64 -0.34; O -1.59 -1.01 0.82; O -1.26 -0.57 -1.58; O 1.56 0.57 -1.29; O 0.53 0.84 1.92; O -1.11 2.41 0.81; Si -2.54 -0.98 -0.58; Si 2.47 -0.84 -1.07; Si 0.13 2.47 1.85; Si -1.13 -2.19 1.95; Si 1.26 1.54 -2.65; O -0.19 -1.41 3.02; Si 0.82 -3.26 -0.09; Si -0.90 -0.45 -3.22; Si 0.53 -0.03 3.37; O -0.07 0.93 -3.32; O -0.18 -3.25 1.18"}, "cell 3": {"charge_correction_in_that_eV": 1.87, "film's_bonds_changed": "none", "neighbours_Å": "O 2.01, O 2.07, O 2.10, O 2.11, O 2.13", "guest's_Bader_charge_e": 1.35, "cell's_moment_μB": 2.0, "guest's_Hirshfeld_moment_μB": 1.72, "lowest_empty_level": {"over_the_film's_valence_edge_eV": 0.0, "share_on_the_guest": 0.86}}}}}, "doubts": ["The cells are too small for a higher charge, which may be stabler."], "run_times": ["the guest's starting places, by geometry alone, 3 runs: 20 to 21 s each on 4 vCPUs (Intel Xeon).", "relaxations with a learned potential, and not DFT, 24 runs (126 atoms): 7 to 46 s each on one shared H100.", "relaxations at each charge, in r²SCAN at the searches' cutoff, in our DFT code, 3 runs (126 atoms): 198 to 271 s each on one H100.", "single points in r²SCAN, then r²SCAN+rVV10, then PBEsol, with the search for lower states, in our DFT code, 15 runs (125 to 126 atoms): 50 to 578 s each on 8 vCPUs (AMD EPYC, AMD EPYC 9755, Intel Xeon, Intel Xeon 6975P-C).", "single points in HSE06, then DD-PBE0, with the search for lower states, in our DFT code, 3 runs (125 atoms): 14 to 23 s each on one H200.", "relaxations at each charge, in r²SCAN at the searches' cutoff, in our DFT code, 2 runs (126 atoms): 1,023 to 2,448 s each on 4 vCPUs (AMD EPYC, AMD EPYC 9755).", "single points in HSE06, then DD-PBE0, with the search for lower states, in our DFT code, 12 runs (126 atoms): 27 to 89 s each on one H100.", "relaxations of the film with the guest taken out, in r²SCAN at the searches' cutoff, in our DFT code, 3 runs (125 atoms): 283 to 503 s each on 4 vCPUs (AMD EPYC, AMD EPYC 9755).", "the free atom in r²SCAN, in our DFT code (1 atoms): 366 s on 8 vCPUs (AMD EPYC).", "the free atom in r²SCAN+rVV10, in our DFT code (1 atoms): 402 s on 8 vCPUs (AMD EPYC).", "the free atom in PBEsol, in our DFT code (1 atoms): 344 s on 8 vCPUs (AMD EPYC).", "the free atom in HSE06, in our DFT code (1 atoms): 171 s on 8 vCPUs (AMD EPYC).", "the free atom in DD-PBE0, in our DFT code (1 atoms): 184 s on 8 vCPUs (AMD EPYC).", "the guest's own crystal, relaxed in r²SCAN, in our DFT code (1 atoms): 9 s on 8 vCPUs (AMD EPYC).", "the guest's own crystal, relaxed in r²SCAN+rVV10, in our DFT code (1 atoms): 8 s on 8 vCPUs (AMD EPYC).", "the guest's own crystal, relaxed in PBEsol, in our DFT code (1 atoms): 8 s on 8 vCPUs (AMD EPYC)."]}